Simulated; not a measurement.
{"formula": "Ga2TeS2", "space_group": "Cc", "property": "relaxed structure and formation energy", "method": {"name": "r²SCAN+rVV10", "program": "dft"}, "notes": ["A learned potential took the relaxation's first steps, and DFT finished it. No distortion of lower symmetry was looked for, except any that an order of spins or orbitals brings, so the crystal may be unstable against one.", "The values with spin–orbit coupling rest on a further run, with no atom moved. All the others leave it out.", "The hull is built from a list of measured and predicted phases of these elements, in the same method. Most of those were relaxed by a learned potential and then loosely by DFT, which in a few left the potential's cell as it was.", "A label such as Ga1 counts that element's sites, in the structure's order.", "The formation energy is relative to α-Ga, trigonal Te and orthorhombic S₈.", "The gap in r²SCAN+rVV10 is typically 20 to 30% too narrow, by our tests.", "With spin–orbit coupling a gap in r²SCAN+rVV10 is usually too narrow, so it needn't be nearer the real one than the gap without."], "structure": {"cell": {"a": 11.956, "b": 6.483, "c": 7.385, "beta": 119.77}, "sites": [["Ga", "4a", 0, 0.0707, 0], ["Ga", "4a", 0.1481, 0.4065, 0.4809], ["Te", "4a", 0.3529, 0.3598, 0.0979], ["S", "4a", 0.0313, 0.4126, 0.1149], ["S", "4a", 0.1877, 0.0886, 0.6061]], "relaxed_in": "r²SCAN+rVV10", "before_relaxation": {"source": "a calculated one from the Open Quantum Materials Database", "space_group": "Cc", "cell": {"a": 12.045, "b": 6.541, "c": 7.466, "beta": 119.81}, "sites": [["Ga", "4a", 0, 0.0706, 0], ["Ga", "4a", 0.1473, 0.4071, 0.483], ["Te", "4a", 0.3522, 0.3568, 0.0971], ["S", "4a", 0.0287, 0.4132, 0.1157], ["S", "4a", 0.1884, 0.0885, 0.6069]]}}, "values": {"formation_energy_eV_per_atom": -0.632, "energy_above_hull_meV_per_atom": 58, "cohesive_energy_eV_per_atom": 3.58, "band_gap_eV": 1.98, "gap_is_direct": true, "least_direct_gap_eV": 1.98, "density_g_per_cm3": 4.43, "volume_Å3_per_atom": 24.84, "magnetic_order": "none", "formation_energy_with_spin_orbit_eV_per_atom": -0.628, "band_gap_with_spin_orbit_eV": 1.87, "least_direct_gap_with_spin_orbit_eV": 1.87, "dimensions_of_bonding": 3, "is_polar": true, "nearest_neighbours_Å": {"Ga–S": 2.21, "Ga–Te": 2.6}, "neighbours": {"Ga1": "2 S at 2.23 and 2.34 Å (111° apart) and 2 Te at 2.60 and 2.63 Å [GaS₂Te₂ tetrahedron, angles 98 to 118°]", "Ga2": "3 S (1 at 2.21, 1 at 2.35 and 1 at 2.38 Å) and 1 Te at 2.63 Å [GaS₃Te tetrahedron, angles 103 to 115°]", "Te": "3 Ga (1 at 2.60 and 2 at 2.63 Å)", "S1": "3 Ga (1 at 2.34, 1 at 2.35 and 1 at 2.38 Å)", "S2": "2 Ga at 2.21 and 2.23 Å (108° apart)"}, "shortest_distances_of_other_pairs_Å": {"Ga–Ga": 3.6}, "lowest_mixture_of_other_formulas": [{"formula": "Ga2S3", "space_group": "Cc", "share_of_atoms": 0.667, "formation_energy_eV_per_atom": -0.816, "structure_is_from": "the Materials Project"}, {"formula": "Ga2Te3", "space_group": "Cc", "share_of_atoms": 0.333, "formation_energy_eV_per_atom": -0.382, "structure_is_from": "the Materials Project"}], "energy_above_that_mixture_meV_per_atom": 40}, "notes_on_the_results": {"notes": ["Through its 2 Te and 2 S, Ga1 shares corners with 7 Ga (Ga–S/Te–Ga 93 to 110°). Through its 1 Te and 3 S, Ga2 shares corners with 7 Ga (Ga–S/Te–Ga 105 to 111°).", "The crystal lies 58 meV per atom above another structure of this formula, one from the Materials Project in space group I4_1md. That structure has a formation energy of −0.690 eV per atom and 25.4 Å³ per atom, and is listed with 10 atoms in its primitive cell. On its own mesh of k-points, that structure's gap is 2.5 eV in r²SCAN+rVV10. The Materials Project or the COD lists a sample in that space group.", "No moments survive from a start with parallel spins.", "The band gap is direct, at Γ."], "on_the_method": {"known_error": "On compounds with a large volume per atom in our tests, it missed measured formation enthalpies by 0.06 eV per atom and volumes by 1.7% on average. Its competing phases and elements may have used any of our builds. Put on one zero, their energies agreed within 0.13 meV per atom in nine of ten, but about one magnetic run in fifty ended in another state."}}, "run_times": {"relaxation_and_ground_state": ["The learned potential PET-MAD, first guess at the structure, which DFT may not use (10 atoms): 13 s on 4 vCPUs (AMD EPYC).", "r²SCAN+rVV10 single point, 2 runs (10 atoms): 9 s (3×3×3 k-mesh) and 22 s (36 k-points, spin-polarised) on 4 vCPUs.", "r²SCAN+rVV10 single point (10 atoms, 180 k-points): 10 s on 16 vCPUs (AMD EPYC).", "r²SCAN+rVV10 relaxation (10 atoms, 36 k-points, 8 steps): 10 s on 16 vCPUs (AMD EPYC).", "r²SCAN+rVV10 single point with band energies (10 atoms, 36 k-points, bands at 90 k-points): 13 s on 16 vCPUs (AMD EPYC).", "r²SCAN+rVV10 single point with band energies, 2 runs (10 atoms, 36 k-points): 12 s (bands at 5 k-points) and 17 s (bands at 17 k-points) on 4 vCPUs.", "r²SCAN+rVV10+SOC single point with band energies, 2 runs (10 atoms, 3×3×3 k-mesh): 11 s (bands at 11 k-points) and 12 s (with a search for the band edges over many further k-points) on 16 vCPUs (AMD EPYC).", "Together these used 20 vCPU-minutes."]}}